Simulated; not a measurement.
{"formula": "CrIrF6", "space_group": "R-3", "property": "phonon spectrum", "method": {"name": "harmonic phonons by finite displacements in r²SCAN+U", "program": "The DFT code for the forces and phonopy 4.13 for the interpolation, with our own scripts for the force constants and sums", "known_error": "In our tests of r²SCAN on magnetic insulators, mostly with a U, the highest optical frequency at Γ, without any longitudinal shift, was typically 1% from the measured one and at worst 35% (17 crystals), and the entropy, which lacks the spins' part, up to 22% too low (4)."}, "notes": ["The force constants are from frozen waves at 4 distinct wavevectors, on a superlattice that is at least 9 Å across.", "The LO–TO splitting is from Born charges and ε∞ found by perturbation theory with PBEsol+U, on the crystal as relaxed in PBEsol+U, with a U of 2.8 eV on Cr, so the longitudinal modes and the highest frequency are less sure than the rest.", "The optical frequencies at Γ are without the shift of the longitudinal modes.", "On a superlattice under 10 Å across the displacements may be off by 5% or more, since it has few of the long waves on which they rest.", "The sums over the modes are given whether or not the crystal survives to each temperature, and leave out anharmonicity, thermal expansion and the spins' part.", "An instability between the calculated wavevectors could be missed, as could a weak one to a uniform strain.", "The Debye temperature is that of a Debye spectrum with the same mean frequency, and can lie far from the usual one, which rests on the sound waves.", "The dispersion's lines are in the reciprocal axes of the conventional cell, and run from Γ up to the wave that doubles the primitive cell. A point with * is interpolated, which is least sure for the lowest branches, and can make a real mode imaginary. At ζ = 0 the longitudinal modes have their shift for that direction. On a superlattice under 10 Å across, a low mode with * can be off by half or more, as one was in our test of HfVGe.", "Wavevectors q are in the reciprocal axes of the conventional cell.", "The values leave out spin–orbit coupling.", "The remaining notes are on the crystal's structure and ground state.", "In our tests on five chlorides and bromides, the gap in r²SCAN with a U was up to 1.5 eV too narrow. We have tested no fluoride, whose gap may be several eV too narrow.", "With spin–orbit coupling a gap in r²SCAN+U is usually too narrow, so it needn't be nearer the real one than the gap without.", "r²SCAN+U can choose the wrong magnetic order, or give one to a crystal that really has none."], "values": {"has_imaginary_modes": false, "highest_frequency_cm-1": 651, "optical_frequencies_at_gamma_cm-1": [168, 168, 215, 215, 233, 247, 251, 251, 277, 298, 321, 321, 419, 431, 431, 533, 537, 537, 579, 579, 611], "highest_longitudinal_frequency_at_gamma_cm-1": 622, "frequencies_at_zone_boundary_cm-1": {"q = (0, 1/2, 1)": [84, 86, 116, 125, 145, 194, 201, 211, 222, 248, 269, 291, 298, 301, 330, 421, 446, 472, 534, 536, 539, 579, 602, 613], "q = (1/2, 0, 1/2)": [104, 114, 126, 136, 142, 163, 185, 196, 221, 235, 260, 272, 349, 363, 376, 386, 399, 428, 531, 533, 592, 596, 602, 644], "q = (0, 0, 3/2)": [109, 109, 131, 131, 137, 172, 210, 210, 228, 228, 240, 248, 364, 369, 369, 401, 402, 402, 531, 531, 595, 595, 608, 651]}, "dispersion_cm-1": {"(ζ, 0, 0)": {"ζ = 0": [0, 0, 0, 168, 168, 215, 215, 233, 247, 251, 255, 277, 298, 321, 321, 419, 431, 433, 533, 537, 579, 579, 611, 619], "ζ = 3/8*": [73, 85, 111, 147, 165, 173, 195, 201, 225, 244, 259, 271, 321, 347, 370, 394, 413, 441, 530, 535, 573, 590, 612, 638], "ζ = 3/4*": [75, 105, 125, 147, 152, 177, 189, 201, 226, 243, 248, 274, 314, 357, 370, 395, 412, 445, 528, 541, 562, 594, 613, 637], "ζ = 9/8*": [78, 85, 115, 147, 153, 185, 210, 215, 222, 231, 246, 263, 336, 341, 368, 401, 418, 429, 530, 533, 577, 590, 615, 641], "ζ = 3/2": [84, 86, 116, 125, 145, 194, 201, 211, 222, 248, 269, 291, 298, 301, 330, 421, 446, 472, 534, 536, 539, 579, 602, 613]}, "(ζ, ζ, 0)": {"ζ = 0": [0, 0, 0, 168, 168, 215, 215, 233, 247, 251, 255, 277, 298, 321, 321, 419, 431, 433, 533, 537, 579, 579, 611, 619], "ζ = 1/6*": [48, 77, 87, 159, 165, 186, 205, 214, 218, 246, 263, 271, 305, 351, 360, 399, 413, 442, 529, 538, 572, 589, 610, 637], "ζ = 1/4*": [70, 108, 121, 148, 152, 161, 193, 204, 214, 254, 264, 274, 304, 363, 369, 384, 416, 448, 529, 538, 563, 591, 613, 636], "ζ = 1/3*": [89, 110, 119, 137, 148, 164, 194, 202, 214, 258, 260, 281, 304, 340, 352, 399, 438, 454, 530, 538, 552, 588, 613, 626], "ζ = 1/2": [84, 86, 116, 125, 145, 194, 201, 211, 222, 248, 269, 291, 298, 301, 330, 421, 446, 472, 534, 536, 539, 579, 602, 613]}, "(0, 0, ζ)": {"ζ = 0": [0, 0, 0, 168, 168, 215, 215, 233, 247, 251, 251, 285, 298, 321, 321, 419, 431, 431, 537, 537, 579, 579, 611, 622], "ζ = 3/8*": [33, 33, 42, 166, 166, 216, 216, 226, 243, 243, 248, 272, 314, 328, 328, 418, 428, 428, 535, 535, 583, 583, 608, 628], "ζ = 3/4*": [64, 64, 82, 158, 158, 210, 219, 219, 229, 229, 247, 258, 336, 344, 344, 413, 421, 421, 532, 532, 589, 589, 607, 639], "ζ = 9/8*": [92, 92, 117, 144, 144, 188, 214, 214, 226, 226, 242, 250, 355, 360, 360, 406, 409, 409, 531, 531, 594, 594, 607, 648], "ζ = 3/2": [109, 109, 131, 131, 137, 172, 210, 210, 228, 228, 240, 248, 364, 369, 369, 401, 402, 402, 531, 531, 595, 595, 608, 651]}}, "density_of_states": {"bin_width_cm-1": 40, "percent_of_modes": [0, 3, 8, 9, 10, 10, 10, 5, 7, 4, 7, 4, 0, 10, 6, 8, 0]}, "mean_frequency_cm-1": 329, "mean_frequency_by_element_cm-1": {"Cr": 335, "Ir": 185, "F": 353}, "debye_temperature_of_the_mean_frequency_K": 632, "widest_gap_cm-1": 55, "branch_groups": [{"branches": 18, "range_cm-1": [0, 472], "kinetic_energy_percent": {"F": 70, "Ir": 16, "Cr": 14}}, {"branches": 4, "range_cm-1": [527, 596], "kinetic_energy_percent": {"F": 88}}, {"branches": 2, "range_cm-1": [602, 651], "kinetic_energy_percent": {"F": 91}}], "zero_point_energy_meV_per_atom": 61.2, "vibrational_free_energy_meV_per_atom": {"50 K": 61, "100 K": 60, "200 K": 50, "298 K": 33, "600 K": -58, "1000 K": -233}, "vibrational_entropy_J_per_K_mol_atoms": {"50 K": 1.2, "100 K": 4.9, "200 K": 13.3, "298 K": 20.5, "600 K": 35.8, "1000 K": 48.1}, "isochoric_heat_capacity_J_per_K_mol_atoms": {"50 K": 2.9, "100 K": 8.3, "200 K": 16.0, "298 K": 19.8, "600 K": 23.4, "1000 K": 24.4}, "isochoric_specific_heat_at_298_K_J_per_g_K": 0.442, "mean_on_site_force_constant_N_per_m": {"Cr": 417, "Ir": 616, "F": 171}, "rms_displacement_along_one_axis_at_298_K_Å": {"Cr": 0.066, "Ir": 0.062, "F": 0.095}, "rms_displacement_along_one_axis_at_0_K_Å": {"Cr": 0.037, "Ir": 0.027, "F": 0.058}, "rms_displacement_by_axis_at_298_K_Å": {"Cr": {"c": 0.065, "perpendicular to c": 0.067}, "Ir": {"c": 0.061, "perpendicular to c": 0.063}, "F": {"c": 0.101, "perpendicular to c": 0.092}}}, "structure": {"cell": {"a": 4.917, "c": 13.553}, "sites": [["Cr", "3a", 0, 0, 0], ["Ir", "3b", 0, 0, 0.5], ["F", "18f", -0.0194, 0.3232, 0.4148]], "relaxed_in": "r²SCAN+U (U = 1 eV on Cr)", "starting_structure": "a calculated one from the Open Quantum Materials Database"}, "ground_state": {"method": "r²SCAN+U", "program": "dft", "energy_above_hull_meV_per_atom": 10, "magnetic_order": "ferromagnetic"}, "notes_on_the_results": {"notes": ["The zone's boundary is listed only where a wave doubles the cell. The softest mode there has 65% of its kinetic energy on Ir, 23% on F and 12% on Cr.", "The forces are those of its calculated ferromagnetic order at 0 K."]}, "run_times": {"this_property": ["r²SCAN+U single point, 43 runs (spin-polarised): from 11 s (8 atoms, 288 k-points) to 51 s (16 atoms, 144 k-points) on 16 vCPUs (AMD EPYC), summing to 15 min.", "PBEsol+U single point, 2 runs (8 atoms, spin-polarised): 5 s (100 k-points) and 12 s (432 k-points) on 4 vCPUs (AMD EPYC).", "PBEsol+U relaxation (8 atoms, 100 k-points, spin-polarised, 6 steps): 9 s on 4 vCPUs (AMD EPYC).", "PBEsol+U single point with band energies, 2 runs (8 atoms, 432 k-points, spin-polarised): 13 s (bands at 51 k-points) and 15 s (bands at 140 k-points) on 4 vCPUs (AMD EPYC).", "PBEsol+U DFPT permittivity and Born charges with their ground state (8 atoms, 245 k-points, further k-points of its own for the field's response, spin-polarised): 15 s on 16 vCPUs (AMD EPYC).", "phonopy, phonon spectrum and thermal properties from given force constants (8 atoms): 4 s on 4 vCPUs (AMD EPYC).", "phonopy, phonon density of states from given force constants (8 atoms): 2 s on 4 vCPUs (AMD EPYC).", "phonopy, phonon dispersion from given force constants (8 atoms): 1 s on 4 vCPUs (AMD EPYC).", "Together these used 4.1 vCPU-hours."]}}